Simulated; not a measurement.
{"formula": "Pd5Ag3", "space_group": "Fmmm", "property": "relaxed structure and formation energy", "method": {"name": "r²SCAN", "program": "dft", "known_error": "On alloys and other crystals with few anions or none in our tests, it missed measured formation enthalpies by 0.05 eV per atom and volumes by 1.5% on average. Its competing phases and elements may have used any of our builds. Put on one zero, their energies agreed within 0.13 meV per atom in nine of ten, but about one magnetic run in fifty ended in another state."}, "notes": ["A learned potential took the relaxation's first steps, and DFT finished it. No distortion of lower symmetry was looked for, except any that an order of spins or orbitals brings, so the crystal may be unstable against one.", "The hull is built from a list of measured and predicted phases of these elements, in the same method. Most of those were relaxed by a learned potential and then loosely by DFT, which in a few left the potential's cell as it was.", "In our tests the cohesive energies of 22 transition metals missed by 0.4 eV per atom on average, and a compound carries its elements' errors in proportion.", "The states at the Fermi level are averaged over about 0.1 eV.", "A label such as Pd1 counts that element's sites, in the structure's order.", "The formation energy is relative to fcc Pd (ferromagnetic in r²SCAN, unlike the real metal; the moments lower that metal by about 10 meV per Pd atom) and fcc Ag.", "Our list of phases has no other structure of this formula, so none was compared."], "structure": {"cell": {"a": 5.571, "b": 8.1, "c": 11.144}, "sites": [["Pd", "4a", 0, 0, 0], ["Pd", "16j", 0.25, 0.25, 0.1238], ["Ag", "4b", 0, 0, 0.5], ["Ag", "8i", 0, 0, 0.2486]], "relaxed_in": "r²SCAN", "before_relaxation": {"source": "a calculated one from the Alexandria database", "space_group": "Fmmm", "cell": {"a": 5.631, "b": 8.183, "c": 11.284}, "sites": [["Pd", "4a", 0, 0, 0], ["Pd", "16j", 0.25, 0.25, 0.1237], ["Ag", "4b", 0, 0, 0.5], ["Ag", "8i", 0, 0, 0.2484]]}}, "values": {"formation_energy_eV_per_atom": -0.048, "energy_above_hull_meV_per_atom": 10, "cohesive_energy_eV_per_atom": 3.69, "band_gap_eV": 0.0, "states_at_fermi_level_per_eV_per_atom": 0.63, "unenhanced_sommerfeld_coefficient_mJ_per_K2_per_mol_of_atoms": 1.48, "density_g_per_cm3": 11.3, "volume_Å3_per_atom": 15.72, "magnetic_order": "none", "dimensions_of_bonding": 3, "is_polar": false, "nearest_neighbours_Å": {"Pd–Pd": 2.76, "Pd–Ag": 2.77}, "neighbours": {"Pd1": "4 Ag (2 at 2.77 and 2 at 2.79 Å) and 8 Pd at 2.82 Å [cuboctahedron]", "Pd2": "6 Pd at 2.76 to 2.82 Å and 6 Ag (4 at 2.82 and 2 at 2.84 Å) [cuboctahedron]", "Ag1": "10 Pd (2 at 2.79 and 8 at 2.82 Å) and 2 Ag at 2.80 Å [cuboctahedron]", "Ag2": "9 Pd (1 at 2.77, 4 at 2.82 and 4 at 2.84 Å) and 3 Ag (2 at 2.79 and 1 at 2.80 Å) [cuboctahedron]"}, "lowest_mixture_of_other_formulas": [{"formula": "PdAg", "space_group": "R-3m", "share_of_atoms": 0.75, "formation_energy_eV_per_atom": -0.076, "structure_is_from": "the Materials Project"}, {"formula": "Pd", "share_of_atoms": 0.25}], "energy_above_that_mixture_meV_per_atom": 10}, "notes_on_the_results": {"notes": ["The relaxed crystal is itself among the listed phases, one from Alexandria.", "No lower state came from starting with parallel or opposed spins."]}, "run_times": {"relaxation_and_ground_state": ["The learned potential PET-MAD, first guess at the structure, which DFT may not use (8 atoms): 8 s on 4 vCPUs (AMD EPYC).", "r²SCAN single point, 11 runs (8 atoms): from 6 s (245 k-points, light settings) to 39 s (245 k-points, spin-polarised, light settings) on 4 vCPUs, summing to 3.1 min.", "r²SCAN single point (16 atoms, 180 k-points, spin-polarised, light settings): 17 s on 16 vCPUs (Intel Xeon).", "r²SCAN relaxation, 2 runs (8 atoms): 10 s (320 k-points, 6 steps) and 18 s (720 k-points, 4 steps) on 16 vCPUs (Intel Xeon).", "r²SCAN single point with band energies (8 atoms, 384 k-points, bands at 264 k-points): 19 s on 16 vCPUs (Intel Xeon).", "Together these used 30 vCPU-minutes."]}}